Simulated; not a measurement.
{"formula": "Ga3AlSe4", "space_group": "P6_3mc", "property": "lattice thermal conductivity", "of": {"temperature_K": 600}, "method": {"name": "the phonons' Boltzmann equation with three-phonon, four-phonon and isotope scattering, and wave-like tunnelling between branches, on forces from r²SCAN+rVV10", "program": "The DFT code, phono3py 4.13 and FourPhonon 1.3, with our own scripts for the force constants", "known_error": "In our test of r²SCAN+rVV10 near 300 K on 14 crystals of layers or chains, and none of molecules, it was typically a factor of 1.4 from the measured value, and mostly too high."}, "notes": ["Ga and Al are ordered here on sites with like surroundings, over which a real sample may mix them at random. The conductivity is the ordered model's. Scattering by disorder is left out, so the disordered alloy's may be several times lower, above all where it mixes unlike masses.", "The conductivity is a mean over directions, for the perfect lattice as it is at 0 K, whether or not that survives to this temperature.", "The force constants were fitted to the forces in 84 randomly displaced supercells, with Born charges found by perturbation theory with r²SCAN.", "Across weak bonds the value is the least sure: in three layered crystals, other random supercells moved it by 11 to 24%, and the ratio of the best direction to the worst by up to 37%.", "The strongest bonds set the cubic forces' share, which says little of a loosely held atom.", "The carriers' medians are weighted by the heat that each mode carries, and that of the free path needn't be the product of the other two. These medians follow whichever modes still carry the heat, so more scattering can raise them.", "The carriers' speed along a direction is only its part that way, and the figures that name no direction are of the mean.", "Branches are counted from the lowest at each wavevector.", "The phonons' mesh has 507 wavevectors, and a listed mode's share of the heat is that of all its equivalent wavevectors together. The modes nearest Γ also stand for the longer waves that the mesh misses, so their shares, and those of the lowest frequencies, depend on the mesh. The four-phonon rates are sampled at random, so the lifetime and share of a mode that is scattered mostly that way can be far off.", "Tunnelling between branches is in the conductivity, and is left out of the shares of the heat and of the medians.", "The grains' walls are taken to scatter every phonon. The values by axis within one grain include tunnelling.", "An element's sites are numbered in the order in which the structure lists them.", "Wavevectors q are in the reciprocal axes of the conventional cell.", "The remaining notes are on the crystal's structure and ground state.", "The gap in r²SCAN+rVV10 is typically 20 to 30% too narrow, by our tests."], "caution": "Some of these results are doubtful; see the notes after them.", "structure": {"cell": {"a": 3.752, "c": 32.324}, "sites": [["Ga", "2a", 0, 0, 0], ["Ga", "2a", 0, 0, 0.0752], ["Ga", "2b", "1/3", "2/3", 0.2487], ["Al", "2b", "1/3", "2/3", 0.3257], ["Se", "2a", 0, 0, 0.2125], ["Se", "2a", 0, 0, 0.3607], ["Se", "2b", "1/3", "2/3", 0.464], ["Se", "2b", "1/3", "2/3", 0.6109]], "relaxed_in": "r²SCAN+rVV10", "starting_structure": "a calculated one, made by putting other elements into a structure from the Materials Project or the Crystallography Open Database and relaxing it with the learned potential PET-OMat"}, "values": {"conductivity_W_per_m_K": 7.9, "conductivity_by_axis_W_per_m_K": {"a": 12, "b": 12, "c": 0.44}, "isotopically_pure_conductivity_W_per_m_K": 8.1, "conductivity_in_100_nm_grains_W_per_m_K": 5.1, "conductivity_by_axis_within_one_100_nm_grain_W_per_m_K": {"a": 7.5, "b": 7.5, "c": 0.28}, "frequency_below_which_heat_is_carried_in_100_nm_grains_cm-1": {"50%": 66, "90%": 111}, "percent_of_heat_by_the_lowest_three_branches_in_100_nm_grains": 16, "lattice_thermal_diffusivity_mm2_per_s": 4.8, "isochoric_heat_capacity_MJ_per_m3_K": 1.65, "heat_carriers": {"median_free_path_nm": 50, "median_speed_km_per_s": 2.1, "median_lifetime_ps": 19, "percent_of_heat_capacity_that_carries_half_the_heat": 2.8}, "heat_carriers_along_the_best_direction": {"median_speed_km_per_s": 1.8, "median_lifetime_ps": 19, "percent_of_heat_capacity_that_carries_half_the_heat": 1.9}, "heat_carriers_along_the_worst_direction": {"median_speed_km_per_s": 1.2, "median_lifetime_ps": 39, "percent_of_heat_capacity_that_carries_half_the_heat": 0.15}, "frequency_below_which_heat_is_carried_cm-1": {"50%": 58, "90%": 107}, "percent_of_heat_by_frequency_cm-1": {"0 to 20": 4, "20 to 40": 25, "40 to 60": 25, "60 to 80": 20, "80 to 100": 10, "100 to 120": 12, "over 120": 4}, "percent_of_heat_by_branch": {"1": 7, "2": 7, "3": 7, "4": 4, "5": 7, "6": 6, "7 to 48": 63}, "modes_that_carry_the_most_heat": [{"branch": 3, "at": "q = (1/13, 0, 1/3)", "equivalent_wavevectors": 12, "frequency_cm-1": 22, "speed_km_per_s": 2.5, "lifetime_ps": 85, "percent_of_heat": 3.6}, {"branch": 9, "at": "q = (1/13, 0, 1/3)", "equivalent_wavevectors": 12, "frequency_cm-1": 36, "speed_km_per_s": 3.9, "lifetime_ps": 34, "percent_of_heat": 3.5}, {"branch": 2, "at": "q = (1/13, 0, 0)", "equivalent_wavevectors": 6, "frequency_cm-1": 22, "speed_km_per_s": 2.6, "lifetime_ps": 100, "percent_of_heat": 2.5}, {"branch": 10, "at": "q = (1/13, 0, 1/3)", "equivalent_wavevectors": 12, "frequency_cm-1": 37, "speed_km_per_s": 3.9, "lifetime_ps": 28, "percent_of_heat": 1.7}, {"branch": 11, "at": "q = (1/13, 0, 1/3)", "equivalent_wavevectors": 12, "frequency_cm-1": 41, "speed_km_per_s": 3.9, "lifetime_ps": 22, "percent_of_heat": 1.6}, {"branch": 4, "at": "q = (1/13, 0, 1/3)", "equivalent_wavevectors": 12, "frequency_cm-1": 24, "speed_km_per_s": 2.4, "lifetime_ps": 62, "percent_of_heat": 1.5}, {"branch": 12, "at": "q = (1/13, 0, 1/3)", "equivalent_wavevectors": 12, "frequency_cm-1": 41, "speed_km_per_s": 3.9, "lifetime_ps": 21, "percent_of_heat": 1.4}, {"branch": 1, "at": "q = (1/13, 0, 1/3)", "equivalent_wavevectors": 12, "frequency_cm-1": 15, "speed_km_per_s": 2.0, "lifetime_ps": 40, "percent_of_heat": 1.4}], "heat_capacity_weighted_anharmonic_linewidth_percent_of_frequency": 1.8, "cubic_forces_at_classical_thermal_displacements_percent_of_harmonic": 24, "four_phonon_percent_of_heat_carrying_phonons_scattering": 16, "tunnelling_percent_of_conductivity": 1}, "ground_state": {"method": "r²SCAN+rVV10", "program": "dft", "energy_above_hull_meV_per_atom": 17, "magnetic_order": "none"}, "notes_on_the_results": {"notes": ["The conductivity would be 26% higher without four-phonon scattering, and 13% lower in the relaxation-time approximation.", "Our own correction for the longest sound waves, which phono3py's mesh samples poorly, gives 7% of the conductivity.", "By the fitted force constants, the lowest optical mode at Γ is 12 cm⁻¹, moving the atoms mostly perpendicular to c, with 54% of its kinetic energy on Se (24% on Se4 and 23% on Se3) and 45% on Ga (21% on Ga2 and 20% on Ga1); and the lowest mode of the waves that double the cell, at A, is 7 cm⁻¹, moving the atoms mostly perpendicular to c, with 57% of its kinetic energy on Se (15% on Se4 and 15% on Se3) and 38% on Ga (13% on Ga1 and 13% on Ga2). Under 40 cm⁻¹ the fit can be off by tens of cm⁻¹, and can hide a weak instability. A mode can be low because its atoms are heavy, so these shares needn't show which atom is held most loosely.", "In its harmonic spectrum, by frozen waves, a mode at Γ or on the zone's boundary is too soft, beside the calculation's noise, to be sure of its frequency or that it's real."]}, "run_times": {"this_property": ["Drawing of randomly displaced supercells: 2 s on 4 vCPUs (Intel Xeon).", "r²SCAN+rVV10 single point, 47 runs: from 15 s (48 atoms, 9 k-points) to 1.9 min (48 atoms, 16 k-points) on 16 vCPUs, summing to 27 min.", "r²SCAN+rVV10 single point, 30 runs: from 30 s (48 atoms, 9 k-points) to 3.5 min (80 atoms, 6 k-points) on 4 vCPUs, summing to 40 min.", "r²SCAN+rVV10 single point, 11 runs: from 3 s (80 atoms, 5 k-points) to 4 s (64 atoms, 10 k-points) on one H100 GPU, summing to 38 s.", "r²SCAN DFPT permittivity and Born charges with their ground state (16 atoms, 49 k-points, 200-point k-mesh for the density and further k-points of its own for the field's response): 48 s on 16 vCPUs (AMD EPYC).", "phono3py and FourPhonon, phonon Boltzmann transport with three-phonon scattering and randomly sampled four-phonon processes, after a fit of force constants to given forces (16 atoms, 507 three-phonon q-points): 7.9 min on 16 vCPUs (AMD EPYC).", "Together these used 12 vCPU-hours and 38 s of an H100."]}}